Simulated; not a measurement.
{"formula": "Ba8ZnGe2", "space_group": "C2/m", "property": "electric field gradients and quadrupole couplings", "method": {"name": "r²SCAN", "program": "dft", "known_error": "In our tests on 74 crystals, none a known magnet or with a U, 83 quadrupole couplings lay typically 10% from the measured ones, but small ones can be far off, and in four salts with nearly degenerate d orbitals Fe's Mössbauer splittings were mostly 1.6 to 3 times too large."}, "notes": ["The gradients are for atoms at rest. Vzz is the tensor's principal value of largest size. A coupling is the size of eQVzz/h, for the isotope's tabulated quadrupole moment Q (Stone, IAEA, INDC(NDS)-0833, 2021). A site's number counts its element's sites in the structure's order.", "The gradients are those of the magnetic state, whose order, uneven filling of the orbitals or slight distortion can give a site a gradient or an asymmetry that the structure's symmetry forbids. Where it makes a site's atoms differ, the largest is given. An NQR line leaves out the hyperfine field of that order, which would split it.", "The remaining notes are on the crystal's structure and ground state.", "r²SCAN can give a metal moments that are too large, or that the real one lacks, and can choose the wrong order."], "caution": "Some of these results are doubtful; see the notes after them.", "structure": {"cell": {"a": 21.301, "b": 5.693, "c": 8.003, "beta": 101.94}, "sites": [["Ba", "4i", 0.0914, 0, 0.4391], ["Ba", "4i", 0.1659, 0, 0.9602], ["Ba", "4i", 0.2899, 0, 0.6745], ["Ba", "4i", 0.4596, 0, 0.2006], ["Zn", "2a", 0, 0, 0], ["Ge", "4i", 0.303, 0, 0.2714]], "relaxed_in": "r²SCAN", "starting_structure": "a calculated one from the Alexandria database"}, "values": {"sites": {"Ba1": {"Vzz_1e21_V_per_m2": 6.53, "asymmetry": 0.86, "isotope": "137Ba", "quadrupole_coupling_size_MHz": 37.3, "highest_NQR_line_MHz": 20.8}, "Ba2": {"Vzz_1e21_V_per_m2": 2.74, "asymmetry": 0.97, "isotope": "137Ba", "quadrupole_coupling_size_MHz": 15.6, "highest_NQR_line_MHz": 8.94}, "Ba3": {"Vzz_1e21_V_per_m2": 2.1, "asymmetry": 0.65, "isotope": "137Ba", "quadrupole_coupling_size_MHz": 12.0, "highest_NQR_line_MHz": 6.4}, "Ba4": {"Vzz_1e21_V_per_m2": -4.18, "asymmetry": 0.14, "isotope": "137Ba", "quadrupole_coupling_size_MHz": 23.9, "highest_NQR_line_MHz": 12.0}, "Zn": {"Vzz_1e21_V_per_m2": 0.96, "asymmetry": 0.95, "Vzz_axis": "at 57° to its shortest bond (to Ba)", "isotope": "67Zn", "quadrupole_coupling_size_MHz": 2.82, "highest_NQR_line_MHz": 0.754}, "Ge": {"Vzz_1e21_V_per_m2": 1.92, "asymmetry": 0.78, "isotope": "73Ge", "quadrupole_coupling_size_MHz": 9.08, "highest_NQR_line_MHz": 1.44}}}, "ground_state": {"method": "r²SCAN", "program": "dft", "energy_above_hull_meV_per_atom": 57, "magnetic_order": "antiferromagnetic"}, "notes_on_the_results": {"notes": ["At Zn, a coarser mesh of k-points changes the gradient by 5%.", "At Ba1, Ba2, Ba3, Ba4 and Ge, a coarser mesh of k-points may change the gradient by up to a quarter, or by 0.04 × 10²¹ V/m² where it is small.", "Where the asymmetry is near 1, Vzz's sign and axis say little."]}, "run_times": {"this_property": ["r²SCAN single point with electric field gradients, 2 runs (22 atoms, spin-polarised): 4.8 min (100 k-points) and 9.7 min (196 k-points) on 16 vCPUs (AMD EPYC)."]}}